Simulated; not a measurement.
{"formula": "BaNiO3", "space_group": "P6_3/mmc", "property": "point defect", "of": {"defect": "interstitial O"}, "method": {"name": "DD-RSH-CAM supercell at one k-point, with the atoms held where r²SCAN left them after a search in PBEsol, and corrected for its size", "program": "VASP 6.6.1, with our DFT code for the band gap and the permittivities, and pydefect 0.10.1 for the correction", "known_error": "This sort of defect wasn't checked systematically, but donors' levels deeper than 0.1 eV were 0.4 eV from measured ones on average, and anion vacancies' 0.2 eV."}, "notes": ["Charges from 0 to −2 were calculated, in a supercell of 60 atoms whose images lie 9.6 Å apart. There, at one mean-value k-point, away from Γ, VASP relaxed nine defect structures with PBEsol, and then, with r²SCAN, the best at each charge that the defect held. A relaxation stops, often at its first step in the second functional, once it is predicted to gain under 4 meV more in the first or 8 meV in the second, and that gain is counted. One that runs out of steps may have up to 50 meV left. The size correction (after Kumagai and Oba) uses a static permittivity of 12 to 103 by axis.", "VASP then ran DD-RSH-CAM on three of the defect's structures and on the perfect cell, with the atoms held. Those are the states that were stable in r²SCAN or might become so, and the hybrid hasn't tested any other charge. The valence-band top is the perfect cell's highest level, moved by r²SCAN's step from its k-point to the true top, and the gap of 4.3 eV is DD-RSH-CAM's by our DFT code. DD-RSH-CAM's share of exact exchange falls from 100% at short range to 18% at long range, which is the inverse of the crystal's electronic permittivity, and is half way between at 0.3 Å. Where a band edge is made of d levels whose shell isn't full, DD-RSH-CAM's gap can be far too wide: by 1 to 3 eV in the monoxides from MnO to NiO (Liu et al., 2020, J. Phys.: Condens. Matter 32, 015502). In our tests it is 0.7 eV too wide in TiO₂, whose shell is empty, and in LiCoO₂, whose cobalt has no moment, it is 6.5 eV where HSE06 gives 4.2.", "Each charge's spin was chosen at a k-point that splits degenerate levels, and in PBEsol unless another came close there, so a higher one may be the true one. Only its likeliest places were calculated, so a lower one may have been missed. Only the nearest neighbours are listed, so longer bonds may be left out. The host's Ni may turn high-spin beside a defect, which wasn't sought, so lower states may have been missed.", "The remaining notes are on the crystal's structure and ground state.", "The gap in r²SCAN is typically 20 to 30% too narrow, by our tests."], "caution": "Some of these results are doubtful; see the notes after them.", "structure": {"cell": {"a": 5.65, "c": 4.779}, "sites": [["Ba", "2c", "1/3", "2/3", 0.25], ["Ni", "2a", 0, 0, 0], ["O", "6h", 0.8533, 0.7066, 0.25]], "relaxed_in": "r²SCAN", "starting_structure": "a calculated one from the Materials Project"}, "values": {"host_band_gap_eV": 4.32, "stable_charges": null, "transition_levels": [{"charges": "0/-1", "above_valence_band_eV": null, "below_conduction_band_eV": null}]}, "ground_state": {"method": "r²SCAN", "program": "our DFT code", "energy_above_hull_meV_per_atom": 0, "magnetic_order": "none"}, "notes_on_the_results": {"notes": ["The study in r²SCAN has these doubts. At a charge of −1, but for the move of the conduction-band bottom to HSE06's, electrons are bound hardly more deeply than in the perfect crystal, if at all, and may lie on the host. So that charge isn't counted. Whether a charge more negative than 0 is stable isn't known, since that turns on an energy that this method can't give. The hybrid ran only on its structures, so a level beside a charge of −1 isn't settled here either.", "As the Fermi level rises through the gap, the defect's charge seems to go from 0 to −1. (0/−1) isn't settled: at a charge of 0, a further hole may well be held like the one before it, but this method can't show by how much. It isn't known whether the defect can turn positive.", "Counting from the valence-band top, the study from r²SCAN's energies, in HSE06's gap of 3.3 eV, has (0/−1) at 2.49 eV. That puts (0/−1) 0.76 eV below HSE06's conduction-band bottom. Not all of that study's levels are settled.", "At a charge of −1, with one unpaired electron, it has 1 O at 1.38 Å, and one O atom has moved 0.8 Å away from it.", "At a charge of −1, DD-RSH-CAM leaves a force of 3.4 eV/Å, net of any in the perfect cell, on an atom, so that state might gain up to some tenths of an eV by relaxing.", "At a charge of −1 the host's own atoms have taken moments in the hybrid, which the runs without spin lack. That can make it far too stable, so these levels and energies can't be trusted.", "These further numbers aren't settled. By DD-RSH-CAM's own states, at 0, −1 and −2, (0/−1) lies 1.59 eV inside the valence band.", "The remaining notes are on the crystal's structure and ground state.", "The crystal's relaxation began in space group P6_3mc with 10 atoms in the primitive cell, and ended within 0.03 Å of the higher symmetry of space group P6_3/mmc."]}, "run_times": {"this_property": ["Our DFT code, r²SCAN DFPT permittivity and Born charges with their ground state (10 atoms, 150 k-points, further k-points of its own for the field's response): 8 s on 16 vCPUs (AMD EPYC).", "Our DFT code, RPA@r²SCAN dielectric matrix at one q-point with its ground state (10 atoms, 2×2×2 k-mesh, 1,186 empty bands, 150 eV screening cutoff): 16 s on 16 vCPUs (AMD EPYC).", "Our DFT code, DD-RSH-CAM single point (10 atoms, 80 k-points): 19 s on 16 vCPUs (AMD EPYC).", "Our DFT code, DD-RSH-CAM's screened stand-in single point with band energies, 2 runs (10 atoms, 80 k-points): 29 s (bands at 1 k-point) and 33 s (bands at 2 k-points) on 16 vCPUs (AMD EPYC).", "Our DFT code, r²SCAN single point (10 atoms, 80 k-points): 7 s on 4 vCPUs (AMD EPYC).", "Our DFT code, HSE06 single point with band energies (10 atoms, 80 k-points, bands at 2 k-points): 26 s on 16 vCPUs (AMD EPYC).", "Our DFT code, r²SCAN single point with band energies (10 atoms, 150 k-points, bands at 4 k-points): 11 s on 4 vCPUs (AMD EPYC).", "Our DFT code, r²SCAN DFPT Γ-point phonons, permittivity and Born charges with their ground state (10 atoms, 150 k-points, further k-points of its own for the field's response): 18 s on 16 vCPUs (AMD EPYC).", "Our DFT code, r²SCAN DFPT Γ-point phonons with their ground state (10 atoms, 576 k-points): 32 s on 16 vCPUs (AMD EPYC).", "pydefect, finite-size charge corrections, 8 runs: 2 to 3 s each on 4 vCPUs, summing to 20 s.", "Its runs, timed or not, include those on the perfect crystal, and the semilocal search for the defect's structures."]}}